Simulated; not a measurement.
{"formula": "Rb7Fe2O8", "space_group": "P2_1/c", "property": "band gap", "method": {"name": "HSE06, without phonons or spin–orbit coupling", "program": "dft", "known_error": "In our tests on 44 magnetic insulators of 3d metals, HSE06 missed the measured gap, mostly an edge of absorption, by 0.7 eV on average, and was usually too wide."}, "notes": ["HSE06 can hold up moments and open a false gap in a compound that is really a metal, as many with one d electron or a mixed valence are.", "The remaining notes are on the crystal's structure and ground state.", "r²SCAN+U can choose the wrong magnetic order, or give one to a crystal that really has none."], "structure": {"cell": {"a": 6.474, "b": 10.442, "c": 20.511, "beta": 93.83}, "sites": [["Rb", "4e", 0.0861, 0.0359, 0.1414], ["Rb", "4e", 0.1022, 0.6705, 0.8001], ["Rb", "4e", 0.21, 0.0531, 0.4506], ["Rb", "4e", 0.291, 0.7053, 0.1435], ["Rb", "4e", 0.2899, 0.1164, 0.9657], ["Rb", "4e", 0.3858, 0.493, 0.2829], ["Rb", "4e", 0.397, 0.1658, 0.6199], ["Fe", "4e", 0.2159, 0.1612, 0.2973], ["Fe", "4e", 0.2219, 0.7173, 0.4752], ["O", "4e", 0.0135, 0.2158, 0.5535], ["O", "4e", 0.0252, 0.581, 0.2249], ["O", "4e", 0.1324, 0.2024, 0.8425], ["O", "4e", 0.2292, 0.6113, 0.5393], ["O", "4e", 0.2962, 0.6448, 0.4054], ["O", "4e", 0.3771, 0.2302, 0.2386], ["O", "4e", 0.3741, 0.0311, 0.3299], ["O", "4e", 0.4029, 0.6728, 0.0051]], "relaxed_in": "r²SCAN+U (U = 2.5 eV on Fe)", "starting_structure": "a calculated one from the Materials Project"}, "values": {"band_gap_eV": 1.34, "gap_type": "direct", "valence_top_at": "Γ", "conduction_bottom_at": "Γ", "least_direct_gap_eV": 1.34, "sizes_of_the_largest_moments_within_atomic_spheres_μB": {"Fe": 3.02, "O": 0.13}}, "ground_state": {"method": "r²SCAN+U", "program": "dft", "energy_above_hull_meV_per_atom": 0, "band_gap_eV": 0.19, "magnetic_order": "ferromagnetic"}, "notes_on_the_results": {"notes": ["Both edges belong to the majority spin."]}, "run_times": {"this_property": ["HSE06 single point (68 atoms, 4 k-points, spin-polarised): 2.8 min on 32 vCPUs (Intel Xeon).", "HSE06 single point with band energies (68 atoms, 4 k-points, bands at 5 k-points, spin-polarised): 4.5 min on 32 vCPUs (Intel Xeon).", "Together these used 3.9 vCPU-hours."]}}